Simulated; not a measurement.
{"formula": "Ni6Zn2B", "space_group": "Fm-3m", "property": "relaxed structure and formation energy", "method": {"name": "r²SCAN", "program": "dft", "known_error": "On alloys and other crystals with few anions or none in our tests, it missed measured formation enthalpies by 0.05 eV per atom and volumes by 1.5% on average. Its competing phases and elements may have used one too. Put on one zero, their energies agreed within 0.13 meV per atom in nine of ten, but about one magnetic run in fifty ended in another state."}, "notes": ["A learned potential took the relaxation's first steps, and DFT finished it. No distortion of lower symmetry was looked for, except any that an order of spins or orbitals brings, so the crystal may be unstable against one.", "The hull is built from a list of measured and predicted phases of these elements, in the same method. Most of those were relaxed by a learned potential and then loosely by DFT, which in a few left the potential's cell as it was.", "In our tests the cohesive energies of 22 transition metals missed by 0.4 eV per atom on average, and a compound carries its elements' errors in proportion.", "The states at the Fermi level are averaged over about 0.1 eV.", "Our list of phases has no other structure of this formula, so none was compared."], "caution": "Some of these results are doubtful; see the notes after them.", "structure": {"cell": {"a": 7.266}, "sites": [["Ni", "24e", 0.2611, 0, 0], ["Zn", "8c", 0.25, 0.25, 0.25], ["B", "4a", 0, 0, 0]], "relaxed_in": "r²SCAN", "before_relaxation": {"source": "a calculated one from the Alexandria database", "space_group": "Fm-3m", "cell": {"a": 7.359}, "sites": [["Ni", "24e", 0.2608, 0, 0], ["Zn", "8c", 0.25, 0.25, 0.25], ["B", "4a", 0, 0, 0]]}}, "values": {"formation_energy_eV_per_atom": -0.196, "energy_above_hull_meV_per_atom": 34, "cohesive_energy_eV_per_atom": 4.31, "band_gap_eV": 0.0, "states_at_fermi_level_per_eV_per_atom": 0.84, "unenhanced_sommerfeld_coefficient_mJ_per_K2_per_mol_of_atoms": 1.99, "density_g_per_cm3": 8.55, "volume_Å3_per_atom": 10.66, "magnetic_order": "ferromagnetic", "kind_of_order_is_decided_in_this_method": false, "net_moment_μB_per_formula_unit": 0.49, "dimensions_of_bonding": 3, "is_polar": false, "nearest_neighbours_Å": {"Ni–B": 1.9, "Ni–Zn": 2.57}, "neighbours": {"Ni": "1 B at 1.90 Å, 8 Ni (4 at 2.46 and 4 at 2.68 Å) and 4 Zn at 2.57 Å", "Zn": "12 Ni at 2.57 Å [cuboctahedron]", "B": "6 Ni at 1.90 Å [BNi₆ octahedron]"}, "shortest_distances_of_other_pairs_Å": {"Zn–Zn": 3.63}, "lowest_mixture_of_other_formulas": [{"formula": "Ni20Zn3B6", "space_group": "Fm-3m", "share_of_atoms": 0.537, "formation_energy_eV_per_atom": -0.271, "structure_is_from": "the Materials Project"}, {"formula": "NiZn", "space_group": "P4/mmm", "share_of_atoms": 0.333, "formation_energy_eV_per_atom": -0.254, "structure_is_from": "the Materials Project"}, {"formula": "Ni", "share_of_atoms": 0.13}], "energy_above_that_mixture_meV_per_atom": 34}, "notes_on_the_results": {"notes": ["The formation energy is relative to ferromagnetic fcc Ni, hcp Zn and α-rhombohedral B.", "The relaxed crystal is itself among the listed phases, one from Alexandria.", "The magnetic order is undecided, since the lowest states are too close to rank with confidence. DFT often gives a metal weak moments that the real one lacks, so this one's may not be real."]}, "run_times": {"relaxation_and_ground_state": ["The learned potential PET-OMat, first guess at the structure, which DFT may not use (9 atoms): 7 s on 4 vCPUs (Intel Xeon).", "r²SCAN single point, 10 runs: from 6 s (9 atoms, 7×7×7 k-mesh, light settings) to 28 s (18 atoms, 216 k-points, spin-polarised, light settings) on 4 vCPUs (AMD EPYC), summing to 2.2 min.", "r²SCAN single point, 2 runs (18 atoms, 256 k-points, spin-polarised, light settings): 8 to 11 s each on 16 vCPUs (AMD EPYC).", "r²SCAN relaxation (9 atoms, 7×7×7 k-mesh, spin-polarised, 5 steps): 17 s on 4 vCPUs (AMD EPYC).", "r²SCAN single point with band energies (9 atoms, 1,024 k-points, bands at 96 k-points, spin-polarised): 10 s on 16 vCPUs (AMD EPYC).", "Together these used 18 vCPU-minutes."]}}